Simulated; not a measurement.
{"formula": "BP", "space_group": "R-3m", "property": "dielectric response", "method": {"name": "r²SCAN perturbation theory, at 0 K", "program": "dft", "known_error": "In our tests against measurements, in r²SCAN, electronic permittivities of main-group and closed-shell compounds were typically 4% too high (65 crystals), and static ones under 20 were 4% off (85, mostly measured at room temperature)."}, "notes": ["In our tests on crystals that have gaps under 1.5 eV and no Pb or Bi, the electronic permittivity was up to 40% off.", "The indices and the reflectance, at normal incidence, hold well below the gap and above the vibrations, and the polarisability is by Clausius and Mossotti's relation. A single permittivity is a mean over directions, and the single index and the reflectance follow from the mean electronic permittivity. The principal indices are listed lowest first, and the birefringence is their spread.", "Tensors have x along a and y in the plane of a and b, and a Born tensor is that of the atom at its site's listed position, with a row for each direction of the field.", "The listed frequencies are harmonic, at Γ and transverse, with each degenerate set given once. Stability away from Γ wasn't calculated."], "caution": "Some of these results are doubtful; see the notes after them.", "values": {"static_permittivity": 9.53, "electronic_permittivity": 9.3, "ionic_permittivity": 0.23, "refractive_index": 3.05, "principal_refractive_indices": [3.015, 3.015, 3.118], "birefringence": 0.103, "reflectance_below_the_gap": 0.256, "electronic_polarisability_Å3_per_formula_unit": 4.11, "static_permittivity_tensor": [[9.14, 0, 0], [0, 9.14, 0], [0, 0, 10.3]], "electronic_permittivity_tensor": [[9.09, 0, 0], [0, 9.09, 0], [0, 0, 9.72]], "born_charges_e": [{"site": "B", "mean": -0.53, "tensor": [[-0.32, 0, 0], [0, -0.32, 0], [0, 0, -0.95]]}, {"site": "P", "mean": 0.53, "tensor": [[0.32, 0, 0], [0, 0.32, 0], [0, 0, 0.95]]}], "infrared_active_frequencies_cm-1": [634, 765], "permittivity_that_each_adds": [0.2, 0.03], "other_optical_frequencies_cm-1": [211, 524, 831, 842], "highest_polar_longitudinal_frequency_cm-1": 767}, "measured": ["Measured on BP (zinc-blende, F-43m): electronic permittivity 8.2.", "Measured on BP (F-43m): electronic permittivity 7.8 (300 K).", "Measured on BP (zinc blende, F-43m): highest zone-centre phonon 794 cm⁻¹ (300 K, Raman scattering).", "Measured on BP (F-43m): refractive index 3.25 (at 589 nm).", "Measured on BP (F-43m): refractive index 3.", "Measured on BP (zincblende, F-43m): refractive index 3.1 (300 K).", "Measured on BP (F-43m): static permittivity 11.", "Measured on BP (cubic, F-43m): static permittivity 11 (298 K).", "Measured on BP (zincblende, F-43m): zone-centre LO phonon 827 cm⁻¹ (Raman).", "Measured on BP (F-43m): zone-centre LO phonon 25 THz."], "structure": {"cell": {"a": 3.213, "c": 15.731}, "sites": [["B", "6c", 0, 0, 0.0564], ["P", "6c", 0, 0, 0.43]], "relaxed_in": "r²SCAN", "starting_structure": "a calculated one from the Alexandria database"}, "ground_state": {"method": "r²SCAN", "program": "dft", "energy_above_hull_meV_per_atom": 107, "magnetic_order": "none"}, "notes_on_the_results": {"notes": ["The k-mesh may be coarse for the vibrations. It wasn't refined further, since a small error in their forces would change the static permittivity by under 4%.", "Of the 0.23 that the ions add to the mean permittivity, 0.20 comes from the vibration at 634 cm⁻¹ (kinetic energy 74% B and 26% P) and 0.03 from that at 765 cm⁻¹ (74% B and 26% P). The polar vibrations' mean frequency, weighted by what each adds and taken over inverse squares, is 648 cm⁻¹.", "The lowest optical vibration's kinetic energy is 78% P and 22% B, and the highest one's 96% B.", "The structure's symmetry forbids piezoelectricity.", "The remaining notes are on the crystal's structure and ground state.", "The crystal lies 107 meV per atom above another structure of this formula, a measured one (COD 9008835) in space group F-43m.", "At its size, the gap in r²SCAN is typically 20 to 40% too narrow, by our tests, and can be under half the real one."]}, "run_times": {"this_property": ["r²SCAN DFPT Γ-point phonons, permittivity and Born charges with their ground state (4 atoms, 338 k-points, further k-points of its own for the field's response): 21 s on 4 vCPUs (Intel Xeon)."]}}